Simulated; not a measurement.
{"formula": "V2RuPt2", "space_group": "C2/m", "property": "Bader charges", "method": {"name": "r²SCAN, with Bader's analysis of the density", "program": "our DFT code", "known_error": "In our tests on over 100 crystals, our DFT code's and VASP's mean charges of an element differed by 0.01 e in the median, and by about 0.3 e at most, in perchlorates, where our DFT code's match a calculation with all the electrons."}, "notes": ["A Bader charge is not an oxidation state: in a salt it's usually smaller, and in an alloy it also counts how the atoms share the space.", "Our own script averages the atoms' charges, and gives any maximum of the density on a bond between two like atoms of a non-metal or metalloid to those atoms.", "Electrons between the atoms, as in an electride, count as an atom's unless the density has a maximum there.", "The values leave out spin–orbit coupling.", "The remaining notes are on the crystal's structure and ground state.", "r²SCAN can give a metal moments that are too large, or that the real one lacks, and can choose the wrong order."], "values": {"mean_charges_e": {"V": 1.2, "Ru": -0.34, "Pt": -1.03}, "mean_basin_volumes_Å3": {"V": 9.5, "Ru": 15.6, "Pt": 18.1}}, "structure": {"cell": {"a": 8.452, "b": 3.83, "c": 5.942, "beta": 132.59}, "sites": [["V", "4i", 0.4096, 0, 0.1986], ["Ru", "2a", 0, 0, 0], ["Pt", "4i", 0.202, 0, 0.612]], "relaxed_in": "r²SCAN", "starting_structure": "a calculated one from the Alexandria database"}, "ground_state": {"method": "r²SCAN", "program": "our DFT code", "energy_above_hull_meV_per_atom": 95, "magnetic_order": "antiferromagnetic"}, "run_times": {"this_property": ["Our DFT code, r²SCAN single point with Bader charges (10 atoms, 648 k-points, spin-polarised): 49 s on 16 vCPUs (AMD EPYC)."]}}